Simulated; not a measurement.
{"formula": "La3MgAlS7", "space_group": "P6_3", "property": "Seebeck coefficient against doping and temperature", "of": {"carriers": "holes"}, "method": {"name": "Boltzmann equation at a constant relaxation time, on r²SCAN's bands with spin–orbit coupling", "program": "The DFT code and BoltzTraP2 26.3.1", "known_error": "In our only tests with gaps over 1 eV in r²SCAN, on three oxides and TiCoSb, whose gaps reach 2.2 eV, it fell short of all 14 measured coefficients, typically by a third. Our checks add no k-points between the lines that a note describes, so a value can occasionally be off by several times what they show, above all where many bands cross near an edge, as in a supercell."}, "notes": ["Each mass is that of one parabolic band with as many holes and the same conductivity or Seebeck coefficient.", "The values without an axis are for grains of all orientations side by side.", "While one sign of carrier conducts, the coefficient depends on how the relaxation time changes with energy, and not on its length. The second set of values has scattering in proportion to the density of states, which in doped crystals missed measurements by more, nearly always falling short, and sometimes had the wrong sign.", "The highest power factor is sought among the dopings of 10¹⁷ to 10²¹ per cm³ that give the coefficient the carriers' own sign, and leave the Fermi level within 0.5 eV of the gap.", "Doping only moves the Fermi level in the static crystal's bands, which is crude at 10²¹ per cm³. Phonon drag and polarons are left out, and whether the crystal can be so doped or so heated isn't calculated.", "The remaining notes are on the crystal's structure and ground state.", "The gap in r²SCAN is typically 20 to 30% too narrow, by our tests."], "structure": {"cell": {"a": 10.251, "c": 6.116}, "sites": [["La", "6c", 0.1396, 0.376, 0], ["Mg", "2a", 0, 0, 0.2909], ["Al", "2b", "1/3", "2/3", 0.4201], ["S", "2b", "1/3", "2/3", 0.7834], ["S", "6c", 0.0886, 0.234, 0.5473], ["S", "6c", 0.1031, 0.5833, 0.2743]], "relaxed_in": "r²SCAN", "starting_structure": "a calculated one from the Materials Project"}, "values": {"net_doping_per_cm3": [1e+18, 1e+19, 1e+20, 1e+21], "seebeck_coefficient_microvolt_per_K": {"300 K": [534, 340, 170, 62], "600 K": [653, 456, 265, 106], "900 K": [712, 514, 319, 139]}, "seebeck_coefficient_with_scattering_by_density_of_states_microvolt_per_K": {"300 K": [439, 248, 96, 13], "600 K": [560, 363, 178, 41], "900 K": [628, 430, 237, 73]}, "seebeck_coefficient_by_axis_microvolt_per_K": {"a": {"300 K": [527, 334, 166, 54], "600 K": [642, 445, 254, 89], "900 K": [698, 499, 304, 122]}, "c": {"300 K": [552, 357, 179, 76], "600 K": [674, 476, 286, 132], "900 K": [738, 539, 344, 164]}}, "conductivity_over_relaxation_time_1e18_per_ohm_m_s": {"300 K": [0.023, 0.23, 2.1, 16], "600 K": [0.018, 0.18, 1.8, 14], "900 K": [0.015, 0.14, 1.4, 12]}, "conductivity_over_relaxation_time_by_axis_1e18_per_ohm_m_s": {"a": {"300 K": [0.024, 0.24, 2.2, 15], "600 K": [0.018, 0.18, 1.7, 12], "900 K": [0.014, 0.14, 1.3, 10]}, "c": {"300 K": [0.02, 0.2, 2.0, 17], "600 K": [0.018, 0.18, 1.8, 16], "900 K": [0.016, 0.16, 1.6, 15]}}, "fermi_level_below_the_valence_band_top_eV": {"300 K": [-0.09, -0.03, 0.05, 0.19], "600 K": [-0.25, -0.13, -0.01, 0.17], "900 K": [-0.45, -0.27, -0.08, 0.13]}, "conductivity_mass_in_electron_masses": {"300 K": [1.2, 1.2, 1.3, 1.8], "600 K": [1.5, 1.6, 1.6, 2.1], "900 K": [1.9, 1.9, 2.0, 2.4]}, "seebeck_mass_in_electron_masses": {"300 K": [1.4, 1.4, 1.6, 2.1], "600 K": [1.7, 1.7, 1.8, 1.9], "900 K": [1.8, 1.8, 1.8, 1.8]}, "highest_power_factor_over_relaxation_time_1e10_W_per_m_K2_s": {"300 K": 6.7, "600 K": 17, "900 K": 24}, "doping_at_that_power_factor_per_cm3": {"300 K": 3e+20, "600 K": 5e+20, "900 K": 6e+20}, "seebeck_coefficient_at_that_power_factor_microvolt_per_K": {"300 K": 105, "600 K": 149, "900 K": 173}, "gap_of_these_bands_eV": 2.74}, "ground_state": {"method": "r²SCAN", "program": "dft", "energy_above_hull_meV_per_atom": 0, "magnetic_order": "none"}, "notes_on_the_results": {"notes": ["The bands have a gap of 2.74 eV, against a gap of 2.78 eV without spin–orbit coupling. r²SCAN puts empty f bands too low and filled ones too high, so these results would be unreliable if the narrow f bands of La lay near a band edge, which this calculation doesn't tell.", "Within 0.3 eV of their top, the valence bands have maxima at Γ (one valley), at Γ (one valley, 0.04 eV lower) and at Γ (one valley, 0.16 eV lower).", "The sums count the calculated bands' states within 1.2 eV of the band edges, with BoltzTraP2's limit on the Fermi function's argument (fd._FD_XMAX) set to 60. For the second set, our script finds the mean squared velocity at each energy in bins of 0.005 meV, on up to eight randomly shifted k-meshes.", "BoltzTraP2 interpolated the bands from 246 k-points that symmetry leaves distinct, and misses further points near the edges by about 1 meV. The crystal's lattice planes lie up to 8.9 Å apart, so each k-point near a band edge was put on a line of 16 across the zone, at right angles to those planes. As a check, the sums were repeated with lines of half as many, with other random shifts. That changes the given tables of Seebeck coefficients and conductivities by 3% or less, with a coefficient's size taken as at least 86 μV/K and at most 500."]}, "run_times": {"this_property": ["r²SCAN+SOC single point with band energies, 3 runs (24 atoms, 36 k-points): from 25 s (bands at 3 k-points) to 1.9 min (bands at 62 k-points) on 16 vCPUs (AMD EPYC), summing to 3.0 min.", "r²SCAN+SOC single point with band energies, 2 runs (24 atoms, 36 k-points): 3.5 min (bands at 102 k-points) and 3.6 min (bands at 101 k-points) on 16 vCPUs (Intel Xeon).", "BoltzTraP2, band interpolation and Boltzmann transport, 2 runs (24 atoms, 74 bands): 61 s (246 irreducible k-points) and 80 s (93 irreducible k-points) on 4 vCPUs.", "BoltzTraP2, band interpolation and search for valleys (24 atoms, 74 bands, 49 irreducible k-points): 3 s on 4 vCPUs (AMD EPYC).", "Together these used 2.9 vCPU-hours."]}}